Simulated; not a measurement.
{"formula": "K4PaNp3S8", "space_group": "R-3m", "property": "band gap", "method": {"name": "HSE06, without phonons or spin–orbit coupling", "program": "dft"}, "notes": ["HSE06 exaggerates a metal's splitting of the spins, and can make a half-metal of one that really has no such gap, or no moments.", "The calculation keeps the crystal's symmetry, so it could miss a gap that needs orbitals or charges to order, or atoms to pair.", "The remaining notes are on the crystal's structure and ground state.", "Few compounds of Pa have been made, so a missing competing phase is likelier than usual.", "A partly filled 5f shell has several states in r²SCAN, and a calculation can end in one that is up to 0.1 eV per atom above the lowest, with another gap and another ranking of the magnetic orders.", "The ground state's moments on protactinium and neptunium are the spins alone, without the orbital moments that spin–orbit coupling brings. The real moments on protactinium and neptunium, and their order, may be quite different, or they may vanish.", "r²SCAN+rVV10 can give a metal moments that are too large, or that the real one lacks, and can choose the wrong order."], "caution": "Some of these results are doubtful; see the notes after them.", "values": {"band_gap_eV": 0.0, "gap_of_one_spin_eV": 3.8}, "structure": {"cell": {"a": 8.185, "c": 21.942}, "sites": [["K", "3a", 0, 0, 0], ["K", "9e", 0.5, 0, 0], ["Pa", "3b", 0, 0, 0.5], ["Np", "9d", 0.5, 0, 0.5], ["S", "6c", 0, 0, 0.2369], ["S", "18h", 0.1634, 0.8366, 0.5698]], "relaxed_in": "r²SCAN+rVV10", "starting_structure": "a calculated one from the Alexandria database"}, "ground_state": {"method": "r²SCAN+rVV10", "program": "dft", "energy_above_hull_meV_per_atom": 17, "band_gap_eV": 0.0, "band_gap_with_spin_orbit_eV": 0.0, "magnetic_order": "ferromagnetic", "kind_of_order_is_decided_in_this_method": false}, "notes_on_the_results": {"notes": ["It is a half-metal in HSE06: the minority spin has a gap of 3.80 eV, with the Fermi level about 3.7 eV above the gap's lower edge.", "HSE06's state is the lower of two that were found with the d or f orbitals filled differently, by 18 meV per atom.", "In r²SCAN+rVV10 it is a half-metal too.", "The remaining notes are on the crystal's structure and ground state.", "The magnetic order is undecided, since the lowest states are too close to rank with confidence.", "The ground state's Fermi level lies about 0.3 eV above a gap of about 0.5 eV, with 2 electrons between them for every 16 atoms. r²SCAN puts the filled 5f levels of protactinium and neptunium too high and the empty ones too low, which can close a gap, and then makes its magnetic order unreliable.", "Spin–orbit coupling takes the ground state's density of states at the Fermi level from 0.28 to 0.45 per eV per atom."], "on_the_method": {"known_error": "In our tests HSE06 and r²SCAN disagreed on which magnets are half-metals, as on Co₂MnSi and Co₂FeSi, and we have no test of one spin's gap against measurement."}}, "run_times": {"this_property": ["HSE06 single point with band energies (16 atoms, 50 k-points, bands at 4 k-points, spin-polarised): 7.0 min on 16 vCPUs (AMD EPYC).", "HSE06 single point with band energies (16 atoms, 50 k-points, bands at 4 k-points, spin-polarised): 7.1 min on 32 vCPUs (Intel Xeon).", "PBEsol+U single point, 7 runs (16 atoms, 9 k-points, spin-polarised): 24 s to 3.5 min each on 4 vCPUs (Intel Xeon), summing to 16 min.", "PBEsol+U search for the lowest filling of the orbitals (16 atoms, 9 k-points, spin-polarised, light settings): 35 s on 4 vCPUs (Intel Xeon).", "HSE06 single point with band energies, with its SCF unconverged, 4 runs (16 atoms, 50 k-points, bands at 4 k-points, spin-polarised): 2.3 to 4.6 min each on 32 vCPUs (Intel Xeon), summing to 14 min.", "Together these used 14 vCPU-hours."]}}